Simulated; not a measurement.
{"formula": "Ti3TaFe", "space_group": "C2/m", "property": "altermagnetism and spin splitting", "method": {"name": "r²SCAN", "program": "dft", "known_error": "Its classing of a given order agreed with a second analysis for all 137 antiferromagnets in our tests, so it is as sure as the calculated order and structure."}, "notes": ["The values leave out spin–orbit coupling.", "The remaining notes are on the crystal's structure and ground state.", "r²SCAN puts the magnetic metals Cr, Fe and Co too low in energy beside many of their compounds, so one that has been made can seem unstable, most of all where that element is among its competing phases.", "r²SCAN can give a metal moments that are too large, or that the real one lacks, and can choose the wrong order."], "caution": "The crystal's structure or ground state is in some doubt; see the notes after the results.", "values": {"is_altermagnet": false, "largest_spin_moment_within_a_sphere_μB": 1.25}, "structure": {"cell": {"a": 15.668, "b": 3.027, "c": 6.796, "beta": 102.74}, "sites": [["Ti", "4i", 0.0028, 0, 0.214], ["Ti", "4i", 0.1861, 0, 0.8813], ["Ti", "4i", 0.2004, 0, 0.3277], ["Ta", "4i", 0.4016, 0, 0.452], ["Fe", "4i", 0.4005, 0, 0.9441]], "relaxed_in": "r²SCAN", "starting_structure": "a calculated one from the Alexandria database"}, "ground_state": {"method": "r²SCAN", "program": "dft", "energy_above_hull_meV_per_atom": 73, "magnetic_order": "antiferromagnetic", "kind_of_order_is_decided_in_this_method": false}, "notes_on_the_results": {"notes": ["In the calculated order, spins are parallel out to 4.29 Å, and opposed in all of the Fe–Fe pairs at 5.17 Å and in none at 6.05 Å. The real crystal's pattern can be another.", "It isn't an altermagnet, since a translation takes one spin's atoms to the other's, which makes the two spins' bands the same at every k-point. None of the orders that were searched is one.", "The remaining notes are on the crystal's structure and ground state.", "The magnetic order is undecided, since the lowest states are too close to rank with confidence."]}}